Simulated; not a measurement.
{"formula": "Co2Si", "space_group": "Pnma", "property": "dilute substitutional solute", "of": {"solute": "Al"}, "method": {"name": "r²SCAN supercell, relaxed in a fixed cell and corrected for its strain", "program": "dft", "known_error": "In pure non-magnetic metals, plain r²SCAN missed 22 measured heats of solution by 0.13 eV on average and up to 0.5, 32 changes of volume by 0.6 Å³ and up to 3.8, with transition metals' the worst, and 18 bindings with a vacancy by 0.07 eV and up to 0.2, and all three heats at saturation were 0.3 to 0.7 eV too high; no compound was checked; no magnet was checked in this functional."}, "notes": ["One atom of Al took the place of one of Si or Co in a ferromagnetic supercell of 72 atoms that repeats every 9.3 Å, and the atoms were relaxed in the fixed cell. Each of three unlike sites was calculated.", "No site between the atoms was calculated. Each relaxation kept its starting symmetry, so a lower form with less would have been missed. Zero-point motion and the entropy of vibrations are left out.", "An element's sites are numbered in the order in which the structure lists them.", "The remaining notes are on the crystal's structure and ground state.", "r²SCAN puts the magnetic metals Cr, Fe and Co too low in energy beside many of their compounds, so one that has been made can seem unstable, most of all where that element is among its competing phases.", "r²SCAN can give a metal moments that are too large, or that the real one lacks, and can choose the wrong order."], "caution": "The crystal's structure or ground state is in some doubt; see the notes after the results.", "structure": {"cell": {"a": 4.853, "b": 3.705, "c": 6.966}, "sites": [["Co", "4c", 0.0353, 0.25, 0.2211], ["Co", "4c", 0.1726, 0.25, 0.5633], ["Si", "4c", 0.201, 0.25, 0.8961]], "relaxed_in": "r²SCAN", "starting_structure": "a measured one from the Crystallography Open Database"}, "values": {"replaces": "Si", "heat_of_solution_from_its_element_eV": -0.39, "chemical_potential_of_the_replaced_atom_for_that_heat_from_its_element_eV": -0.96, "heat_of_solution_at_saturation_eV": 0.72, "change_of_volume_Å3_per_solute_atom": 2.2}, "ground_state": {"method": "r²SCAN", "program": "dft", "energy_above_hull_meV_per_atom": 4, "magnetic_order": "ferromagnetic"}, "notes_on_the_results": {"notes": ["Its heat of solution on Si is −0.39 eV, counted from fcc Al (space group Fm-3m), so dissolving it gives off heat. That is for the growth of the host that favours the solute most, with a chemical potential, counted from the element at 0 K, of −0.96 eV for Si, in equilibrium with solid Co₃Si (structure by analogy). It would be −0.24 eV on Co1 and 0.38 eV on Co2, in the growth that favours each. At saturation the heat on Si is 0.72 eV, with chemical potentials, counted from the elements at 0 K, of −1.11 eV for Al and −0.96 eV for Si, in equilibrium with solid Co₃Si (structure by analogy) and solid Co₂AlSi (structure by analogy). That heat depends on how stable solid Co₃Si and solid Co₂AlSi really are, for which only a predicted structure was used. The higher that is, the less dissolves.", "Relaxing moves the nearest atoms: 10 Co by 0.04 Å outwards on average. By the cell's stress and the host's bulk modulus, each atom of Al would swell the crystal by 2.2 Å³, or 21% of a mean atom's volume. The Al has next to no moment. It changes the crystal's net moment by +0.23 μB.", "The remaining notes are on the crystal's structure and ground state.", "Learned potentials relaxed some other structures of this formula and put them higher, and DFT didn't calculate them, so one may still be lower."]}, "run_times": {"this_property": ["Choice of a supercell: 2 s on 16 vCPUs (AMD EPYC).", "r²SCAN single point, 3 runs (12 atoms, 1,152 k-points, spin-polarised): 69 s to 2.6 min each on 16 vCPUs (AMD EPYC), summing to 5.5 min.", "r²SCAN single point, 3 runs (72 atoms, 192 k-points, spin-polarised): 9.9 to 11 min each on 32 vCPUs (AMD EPYC), summing to 32 min.", "r²SCAN relaxation in a fixed cell, 6 runs (72 atoms, 24 k-points, spin-polarised): from 4.0 min (4 steps) to 5.6 min (6 steps) on 16 vCPUs (AMD EPYC), summing to 27 min.", "Together these used 26 vCPU-hours.", "Its runs, timed or not, include those on the perfect crystal, but not any shared ones behind its elements' energies and its competing phases."]}}